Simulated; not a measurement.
{"formula": "SrIrP", "space_group": "P2_13", "property": "optical response and colour of a metal", "method": {"name": "r²SCAN", "program": "dft", "known_error": "In our tests on 21 metals, its reflectance near 633 nm missed the measured one by 4 percentage points in the median, but by 19 to 28 in copper, TiN and AuAl₂, and in an earlier test by 38 in VN."}, "notes": ["The spectrum is that of independent particles, without local fields or spin–orbit coupling. The free electrons' damping isn't calculated, but taken as 0.1 eV. The transitions between bands are smeared by 0.1 eV, and their lifetimes, which would smooth peaks and dips, are left out.", "A reflectance is a flat surface's at normal incidence, and the colour is that of its mirror reflection in daylight. They and ε are means over polarisations. The film is free-standing and has that mean ε, and the sunlight is AM1.5G. The sphere is far smaller than the wavelength, and a value for a range is a mean over photon energy. The dip is the lowest clear local minimum from 390 to 750 nm, and its place is only rough.", "The lowest plasmon is taken as the first energy at which ε₁ rises through zero with an ε₂ under 2, or under 5 if that zero is sharp. The strongest peak of energy loss can lie far higher. Over 8 eV ε₁ often grazes zero, so the plasmon can be many eV wide, and another zero could have counted. Its energy hasn't been tested against measurement."], "structure": {"cell": {"a": 6.342}, "sites": [["Sr", "4a", 0.1214, 0.1214, 0.1214], ["Ir", "4a", 0.4082, 0.4082, 0.4082], ["P", "4a", 0.8401, 0.8401, 0.8401]], "relaxed_in": "r²SCAN", "starting_structure": "a calculated one from the Materials Project"}, "values": {"unscreened_plasma_energy_of_free_electrons_eV": 2.58, "lowest_plasmon_eV": 14.68, "interband_onset_eV": null, "reflectance_percent": {"450 nm": 53, "550 nm": 51, "633 nm": 40, "650 nm": 40}, "permittivity_at_633_nm": {"ε1": 8.4, "ε2": 12}, "dip_in_reflectance": {"wavelength_nm": 650, "reflectance_percent": 40}, "interband_ε2": {"0.5 eV": 21, "0.75 eV": 18, "1 eV": 26, "1.25 eV": 25, "1.5 eV": 17, "2 eV": 13, "3 eV": 11, "5 eV": 4.4}, "colour_CIELAB": {"L*": 75, "a*": -6, "b*": -3, "C*": 7}, "sunlight_absorbed_by_an_opaque_piece_percent": 51, "daylight_through_a_10_nm_film_percent": 24, "absorption_of_a_small_sphere_in_water_um2_per_um3": {"400 to 700 nm": 15, "700 to 1350 nm": 6.4}, "mean_interband_ε2_from_800_to_2500_nm": 22}, "ground_state": {"method": "r²SCAN", "program": "dft", "energy_above_hull_meV_per_atom": 0, "magnetic_order": "none"}, "notes_on_the_results": {"notes": ["The mean ε₁ first rises through zero at 0.51 eV, but with an ε₂ of 26 that is too damped to count as a plasmon. The lowest zero that is sharp, or has little loss, is the plasmon at 14.68 eV.", "Up to 8 eV, the mean ε₂ of the transitions between bands has local peaks of 27 at 1.1 eV, 22 at 2.3 eV and 5.8 at 7.0 eV. It is already over 1 at 0.3 eV, the lowest energy that is looked at, so no onset is given. A clear window, in which it stays under 1 just above the plasmon, is looked for only where the plasmon lies under 5 eV.", "Between 0.5 and 5 eV, a small sphere of it in water absorbs with its most prominent peak at 3.80 eV, where its cross-section for each volume is 61 μm² per μm³ and ε is −0.96 + 5.5i. The sphere's plasmon needs ε₁ near −3.5 and a small ε₂."]}, "run_times": {"this_property": ["r²SCAN single point with independent-particle optics (12 atoms, 250 k-points, 113 empty bands): 8.4 min on 4 vCPUs (AMD EPYC)."]}}